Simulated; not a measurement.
{"material": "amorphous SiO₂/largely crystalline HfO₂ with an oxide layer of Mg, at 10.9×10¹⁴ cations/cm²", "family": "thinner and thicker dipole layers between amorphous silica and largely crystalline hafnia", "design": {"dopant": "Mg", "codopant": null, "share": 50, "cations": 12}, "added_cations_1e14_per_cm2": {"Mg": 10.88}, "method": "Learned potentials made this structure. NEP89 quenched the two films, and PET-MAD relaxed them, and then, with every mass set to 25 u, melted the middle of the stack at 5000 K, held it at 3200 K for 4.5 ps, cooled it to 1400 K in 9 ps and then to 100 K, and relaxed it. r²SCAN at 500 eV (PAW, Γ point, dipole correction) then relaxed it for up to 12 steps, towards 0.12 eV/Å. Atoms tagged 0 stayed where the potentials put them, and those tagged 2 moved as one body. The undoped stacks' and crystalline oxides' values were calculated beforehand in the DFT code, with the same PAW files. A threshold shift is the vacuum step of a blank, which is the same stack with a layer of HfO₂, less this stack's. The blank's layer has as many cations as this one. What HSE06 adds to the blank is taken from a blank with eight. No cell was tested for whether bonds still join the silica to the hafnia.", "check_against_measurements": "At this dose the method failed its check. With La, Al and Y, mean shifts from the blank were 0.37 V off, where predicting no shift gives 0.29, though the three came out in the measured order. From the stack with no layer, which wasn't the check's zero, they were 0.20 V off. The measured values were interpolated or scaled from other doses, and the other elements and quantities are unchecked at this one. Measured with Mg alone, in other stacks: −0.2 V (Ritzenthaler et al., ICICDT 2015) and −0.5 V (Sato et al., VLSI Symposium 2008), both at unknown doses.", "limits": "There is no silicon channel, gate metal or fixed charge, and the layer was put at the interface by hand. The potentials have no explicit long-range electrostatics. PET-MAD's energies favour large dipoles more than r²SCAN's do, so it probably exaggerates differences between layers. The slab's free faces can set its gap. The melt's height is fixed by an assumed volume for each oxide, which the added thickness mostly repeats.", "note": "This is one small glass. Its step scatters from glass to glass by 0.6 to 1.2 V, depending on the layer, so only the mean of many is a prediction. A state's shares are as the DFT code divides it among the atoms, and another division would give other shares.", "zero_of_the_shifts": "The blank only adds HfO₂ to HfO₂, which should shift nothing, yet its vacuum step lies 0.41 ± 0.05 V from that of the stack with no layer, for an unknown cause. So the zero of these shifts is unsure by about that much, and those from the blank were mostly more negative than the measured ones.", "threshold_shift_of_all_cells_V": {"mean": -0.498, "standard_error": 0.091, "cells": 128, "mean_from_the_stack_with_no_layer": -0.088}, "r2SCAN": {"vacuum_step_hafnia_less_silica_eV": 0.139, "slab_gap_eV": 3.665, "highest_filled_state_shares": {"O": 0.95, "Si": 0.0, "Hf": 0.04, "Mg": 0.01}, "lowest_empty_state_shares": {"O": 0.63, "Si": 0.14, "Hf": 0.02, "Mg": 0.21}, "threshold_shift_V": -1.894, "largest_force_left_eV_per_angstrom": 0.1, "dopants": {"Mg": {"effective_coordination_number": 3.87, "oxygen_bond_angstrom": 1.979, "share_of_its_oxygens_on_Si": 0.52, "share_of_its_oxygens_on_Hf": 0.55}}, "Si_O_Si_bridges": 39, "oxygens_on_one_Si": 17, "O_O_bonds": 0}, "structure_from_the_learned_potentials": {"cell_angstrom": [10.5, 10.5, 29.0], "elements": "O Si O Si O O O O O O Si O Si O O O O Si O Si O O O Si O O Si O O O O Si Si Si O O Si O Si O O O O O O O Si Si Si O Si O Si Si O Si O O O O Si O Si Si O O O O O O Si O O Hf O O Hf Hf Hf Hf O Hf O O Hf O Hf Hf Hf Hf O Hf O O O Hf O O Hf Hf O O O O O O O O O O O Hf Hf O O O O O Hf O Hf Hf O Hf Hf O O O Hf O O O O O O O Hf O O O O O O O O Mg O O O O Mg O Mg Mg Mg O O Mg O O Mg Mg O Mg Mg O Mg Mg", "tags": "011100111010010010100100011001100000111000110001110100000111101111111011211212222112122221111221122112222122121211212221211211122221121111121211111111111111111111111111", "positions_angstrom": [[3.092, 1.121, 7.74], [3.412, 0.96, 13.172], [5.411, 5.753, 9.807], [5.931, 9.555, 10.924], [2.183, 6.984, 5.948], [3.866, 6.94, 7.989], [1.605, 2.256, 9.676], [9.843, 8.472, 9.67], [3.13, 10.054, 12.369], [9.058, 6.115, 8.658], [2.963, 9.41, 10.88], [5.565, 9.463, 7.581], [1.804, 0.98, 8.705], [0.323, 6.158, 10.793], [3.583, 2.873, 5.926], [0.832, 9.074, 6.587], [9.3, 3.999, 10.474], [8.568, 6.41, 7.147], [2.158, 10.277, 9.766], [7.041, 9.083, 8.143], [3.903, 4.361, 8.222], [5.785, 8.6, 15.895], [1.005, 6.893, 8.26], [4.42, 4.039, 6.708], [9.868, 6.897, 6.258], [7.536, 7.3, 14.097], [9.757, 0.672, 12.869], [9.535, 0.22, 5.579], [8.294, 2.97, 8.208], [0.441, 1.332, 11.928], [4.473, 9.038, 10.405], [8.001, 0.454, 6.112], [0.483, 0.132, 6.314], [3.167, 1.306, 6.134], [6.786, 10.088, 5.374], [8.024, 4.979, 6.524], [1.979, 6.524, 11.355], [2.891, 8.758, 15.728], [6.093, 4.922, 11.027], [7.524, 7.674, 7.389], [7.779, 2.079, 5.933], [0.487, 0.898, 7.76], [7.057, 9.135, 9.757], [9.809, 4.875, 13.047], [7.997, 10.326, 7.641], [5.934, 3.531, 6.915], [3.774, 6.914, 6.344], [8.27, 2.88, 9.84], [1.527, 2.326, 11.284], [2.062, 8.093, 11.084], [7.532, 3.424, 6.857], [6.984, 6.024, 11.831], [3.947, 5.738, 9.096], [5.308, 9.598, 5.984], [4.627, 8.132, 5.633], [0.841, 7.464, 6.736], [4.285, 0.281, 5.567], [8.627, 1.416, 10.25], [6.001, 0.601, 11.222], [9.179, 9.79, 12.24], [7.779, 1.857, 16.626], [4.343, 5.45, 5.88], [10.254, 7.012, 9.327], [6.457, 7.2, 12.883], [6.815, 3.517, 10.46], [2.171, 6.064, 12.848], [1.162, 3.849, 11.629], [2.848, 5.744, 10.254], [8.53, 1.727, 13.133], [1.712, 0.873, 5.502], [10.261, 4.668, 11.542], [5.01, 4.235, 12.012], [3.704, 3.099, 21.62], [6.711, 6.926, 16.383], [4.918, 1.83, 19.65], [8.904, 8.346, 23.574], [10.104, 7.454, 16.825], [10.201, 3.094, 23.202], [2.29, 8.347, 22.102], [4.953, 3.095, 23.204], [6.424, 10.095, 21.812], [1.268, 9.935, 15.514], [8.396, 8.25, 17.612], [8.953, 6.594, 21.616], [8.38, 10.109, 19.14], [8.904, 1.348, 23.574], [10.201, 6.594, 23.202], [10.202, 10.094, 23.203], [7.538, 1.345, 22.099], [9.918, 4.314, 16.75], [10.099, 6.391, 18.698], [3.335, 3.146, 19.366], [10.3, 10.344, 19.324], [8.953, 10.094, 21.617], [3.655, 8.348, 23.578], [6.611, 3.06, 19.489], [0.648, 5.838, 16.151], [3.654, 4.851, 23.578], [2.288, 4.848, 22.103], [4.407, 6.336, 19.546], [8.49, 5.839, 16.707], [0.845, 4.845, 23.624], [3.654, 1.348, 23.577], [8.904, 4.846, 23.575], [1.176, 6.597, 21.813], [10.377, 8.359, 15.04], [8.955, 3.095, 21.616], [6.098, 8.344, 23.622], [2.078, 1.609, 19.83], [6.426, 3.094, 21.814], [6.265, 6.54, 18.325], [4.952, 10.094, 23.203], [2.853, 8.521, 18.009], [7.629, 1.352, 20.034], [6.097, 1.344, 23.625], [7.721, 8.365, 20.063], [1.175, 3.095, 21.815], [1.176, 10.097, 21.814], [7.539, 4.845, 22.099], [3.872, 10.252, 17.968], [2.288, 1.346, 22.103], [8.148, 6.629, 19.2], [0.955, 8.84, 17.369], [7.538, 8.345, 22.099], [4.971, 10.275, 19.648], [2.503, 4.992, 19.977], [6.859, 0.926, 15.639], [3.704, 10.096, 21.619], [4.952, 6.594, 23.202], [6.425, 6.594, 21.812], [3.704, 6.598, 21.618], [1.324, 0.992, 16.776], [3.048, 3.314, 17.444], [0.846, 8.345, 23.626], [7.646, 4.794, 19.958], [6.46, 10.219, 18.401], [0.517, 1.42, 18.507], [8.856, 0.981, 17.494], [2.124, 8.085, 19.852], [0.846, 1.344, 23.626], [5.166, 5.947, 15.681], [6.097, 4.844, 23.624], [5.026, 4.403, 19.426], [3.389, 6.554, 17.828], [4.655, 8.308, 19.55], [4.032, 5.163, 13.461], [0.427, 3.445, 15.203], [10.394, 3.309, 18.329], [8.486, 3.077, 15.793], [3.0, 4.288, 14.822], [1.234, 5.081, 14.364], [6.804, 2.712, 17.607], [6.778, 0.967, 13.699], [2.202, 2.604, 15.724], [4.32, 7.734, 14.975], [2.558, 0.971, 14.511], [4.932, 1.417, 13.407], [5.187, 2.32, 11.574], [3.008, 2.046, 11.936], [4.908, 6.955, 13.244], [9.351, 3.21, 14.08], [5.573, 10.3, 16.698], [6.493, 8.705, 12.196], [3.691, 4.96, 16.54], [8.935, 10.038, 10.265], [10.406, 0.333, 14.281], [9.08, 8.439, 13.669], [1.133, 6.418, 19.782]]}, "structure_after_r2SCAN": {"cell_angstrom": [10.5, 10.5, 29.0], "elements": "O Si O Si O O O O O O Si O Si O O O O Si O Si O O O Si O O Si O O O O Si Si Si O O Si O Si O O O O O O O Si Si Si O Si O Si Si O Si O O O O Si O Si Si O O O O O O Si O O Hf O O Hf Hf Hf Hf O Hf O O Hf O Hf Hf Hf Hf O Hf O O O Hf O O Hf Hf O O O O O O O O O O O Hf Hf O O O O O Hf O Hf Hf O Hf Hf O O O Hf O O O O O O O Hf O O O O O O O O Mg O O O O Mg O Mg Mg Mg O O Mg O O Mg Mg O Mg Mg O Mg Mg", "tags": "011100111010010010100100011001100000111000110001110100000111101111111011211212222112122221111221122112222122121211212221211211122221121111121211111111111111111111111111", "positions_angstrom": [[3.092, 1.121, 7.74], [3.416, 0.985, 13.113], [5.409, 5.759, 9.78], [5.789, 9.614, 10.783], [2.183, 6.984, 5.948], [3.866, 6.94, 7.989], [1.639, 2.297, 9.621], [9.806, 8.478, 9.642], [3.091, 10.065, 12.338], [9.058, 6.115, 8.658], [2.91, 9.391, 10.864], [5.565, 9.463, 7.581], [1.804, 0.98, 8.705], [0.295, 6.161, 10.765], [3.583, 2.873, 5.926], [0.832, 9.074, 6.587], [9.336, 3.963, 10.422], [8.568, 6.41, 7.147], [2.126, 10.285, 9.757], [7.041, 9.083, 8.143], [3.903, 4.361, 8.222], [5.632, 8.79, 15.781], [1.005, 6.893, 8.26], [4.42, 4.039, 6.708], [9.868, 6.897, 6.258], [7.386, 7.457, 14.031], [9.706, 0.785, 12.783], [9.535, 0.22, 5.579], [8.294, 2.97, 8.208], [0.355, 1.394, 11.761], [4.375, 8.901, 10.364], [8.001, 0.454, 6.112], [0.483, 0.132, 6.314], [3.167, 1.306, 6.134], [6.786, 10.088, 5.374], [8.024, 4.979, 6.524], [1.942, 6.548, 11.339], [2.742, 8.883, 15.644], [6.088, 4.991, 11.041], [7.524, 7.674, 7.389], [7.779, 2.079, 5.933], [0.487, 0.898, 7.76], [7.018, 9.115, 9.745], [9.76, 4.867, 12.998], [7.997, 10.326, 7.641], [5.934, 3.531, 6.915], [3.774, 6.914, 6.344], [8.24, 2.889, 9.843], [1.51, 2.371, 11.227], [1.947, 8.116, 11.058], [7.532, 3.424, 6.857], [6.923, 6.175, 11.788], [3.947, 5.738, 9.096], [5.308, 9.598, 5.984], [4.627, 8.132, 5.633], [0.841, 7.464, 6.736], [4.285, 0.281, 5.567], [8.5, 1.403, 10.251], [5.66, 0.672, 10.752], [9.182, 9.857, 12.225], [7.641, 2.094, 16.638], [4.343, 5.45, 5.88], [10.245, 7.02, 9.321], [6.338, 7.373, 12.794], [6.83, 3.6, 10.462], [2.108, 6.133, 12.841], [1.173, 3.896, 11.589], [2.842, 5.782, 10.248], [8.443, 1.802, 13.056], [1.712, 0.873, 5.502], [10.246, 4.666, 11.51], [5.019, 4.289, 12.029], [3.503, 3.296, 21.55], [6.558, 7.113, 16.311], [4.724, 2.028, 19.571], [8.704, 8.543, 23.504], [9.924, 7.681, 16.744], [10.001, 3.292, 23.133], [2.089, 8.544, 22.032], [4.753, 3.292, 23.134], [6.224, 10.292, 21.742], [1.162, 10.111, 15.45], [8.185, 8.415, 17.494], [8.753, 6.791, 21.547], [8.206, 10.33, 19.16], [8.703, 1.545, 23.504], [10.0, 6.791, 23.132], [10.002, 10.291, 23.133], [7.338, 1.542, 22.029], [9.784, 4.539, 16.693], [9.905, 6.581, 18.588], [3.136, 3.336, 19.314], [10.135, 10.509, 19.245], [8.753, 10.291, 21.547], [3.455, 8.545, 23.508], [6.402, 3.279, 19.448], [0.466, 6.076, 16.032], [3.454, 5.049, 23.509], [2.088, 5.045, 22.033], [4.183, 6.526, 19.498], [8.315, 6.022, 16.595], [0.645, 5.042, 23.555], [3.454, 1.545, 23.507], [8.704, 5.044, 23.505], [0.976, 6.794, 21.744], [10.191, 8.648, 14.973], [8.754, 3.292, 21.546], [5.897, 8.541, 23.553], [1.878, 1.798, 19.754], [6.226, 3.292, 21.744], [6.082, 6.724, 18.232], [4.752, 10.291, 23.134], [2.706, 8.675, 17.915], [7.439, 1.573, 19.976], [5.896, 1.542, 23.555], [7.551, 8.549, 19.989], [0.975, 3.292, 21.745], [0.975, 10.294, 21.744], [7.339, 5.042, 22.029], [3.701, 10.428, 17.879], [2.088, 1.544, 22.033], [7.95, 6.818, 19.115], [0.811, 9.02, 17.29], [7.338, 8.543, 22.03], [4.755, 10.472, 19.584], [2.299, 5.191, 19.903], [6.708, 1.136, 15.703], [3.503, 10.293, 21.549], [4.752, 6.791, 23.133], [6.224, 6.792, 21.742], [3.504, 6.795, 21.549], [1.198, 1.157, 16.713], [2.935, 3.484, 17.391], [0.646, 8.542, 23.557], [7.446, 5.004, 19.894], [6.288, 10.418, 18.388], [0.327, 1.6, 18.415], [8.709, 1.214, 17.499], [1.966, 8.227, 19.755], [0.646, 1.542, 23.557], [5.014, 6.123, 15.53], [5.896, 5.041, 23.555], [4.831, 4.615, 19.374], [3.238, 6.707, 17.736], [4.472, 8.496, 19.44], [4.059, 5.267, 13.516], [0.375, 3.608, 15.244], [10.263, 3.521, 18.258], [8.388, 3.232, 15.736], [2.938, 4.38, 14.788], [1.185, 5.194, 14.366], [6.68, 3.006, 17.565], [6.767, 1.134, 13.818], [2.136, 2.728, 15.692], [4.18, 7.916, 14.84], [2.61, 1.055, 14.481], [4.973, 1.378, 13.236], [5.136, 2.369, 11.455], [2.97, 2.07, 11.902], [4.788, 7.102, 13.104], [9.391, 3.182, 14.095], [5.43, 10.449, 16.674], [6.384, 8.902, 12.136], [3.61, 5.113, 16.496], [8.89, 10.038, 10.264], [10.427, 0.685, 14.196], [8.963, 8.479, 13.566], [0.914, 6.604, 19.718]]}, "run_times": ["melt and quench of 2 cells with the learned potential PET-MAD, 64 runs (168 atoms): 2,048 to 5,435 s each on 4 vCPUs (AMD EPYC, Intel Xeon).", "r²SCAN relaxation, 128 runs (168 atoms): 111 to 1,016 s each on 16 vCPUs (AMD EPYC, Intel Xeon).", "HSE06 single point, 4 runs (168 atoms): 385 to 671 s each on 16 vCPUs (AMD EPYC, Intel Xeon)."]}